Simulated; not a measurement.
{"formula": "CaAc2CoO6", "space_group": "P2_1/c", "property": "magnetic ordering temperature, exchange couplings and magnons", "method": {"name": "r²SCAN+U (U = 2.3 eV on Co) fit to collinear orders' energies, with a classical Monte Carlo", "program": "The DFT code and UppASD 6.0.2", "known_error": "On oxides and fluorides with a U it was mostly too low, and came within a quarter of the measured ordering temperature for 7 of 9 in our first test but only 1 of 11 in a second, where it gave 0.1 to 2 times the measured one, and it was far too high for a ferromagnetic iodide."}, "notes": ["These values belong to the calculated collinear order, which may well not be the real one, and another order would have others.", "The couplings are from the energies of collinear orders, with the relaxed crystal held. 17 runs were made, in cells of up to 40 atoms. The k-meshes have 16 to 36 points.", "The magnons are from linear spin-wave theory without anisotropy.", "The Curie–Weiss temperature is much rougher than an ordering temperature, and can have the wrong sign where couplings compete.", "A coupling's neighbours are the number of such pairs that an atom of its first site has, on average.", "With the same couplings, quantum spins S would have mean-field and Curie–Weiss temperatures (S + 1)/S times as large as these classical ones.", "With a U the couplings and magnons may still be too strong. Classical spins order too low, which can hide that in the temperature.", "The values leave out spin–orbit coupling.", "The remaining notes are on the crystal's structure and ground state.", "In our tests on oxides, the gap in r²SCAN with a U missed measured ones by 0.5 eV on average, and was about as often too wide as too narrow.", "r²SCAN+U can choose the wrong magnetic order, or give one to a crystal that really has none."], "caution": "The crystal's structure or ground state is in some doubt; see the notes after the results.", "structure": {"cell": {"a": 5.777, "b": 5.703, "c": 9.876, "beta": 125}, "sites": [["Ca", "2a", 0, 0, 0], ["Co", "2d", 0.5, 0, 0.5], ["Ac", "4e", 0.2569, 0.02, 0.7518], ["O", "4e", 0.204, 0.0086, 0.272], ["O", "4e", 0.2887, 0.7093, 0.0365], ["O", "4e", 0.3321, 0.2459, 0.037]], "relaxed_in": "r²SCAN+U (U = 2.3 eV on Co)", "starting_structure": "a calculated one from the Alexandria database"}, "values": {"neel_temperature_K": 1.4, "mean_field_temperature_K": 1.8, "curie_weiss_temperature_K": -0.71, "model_keeps_the_order": true, "magnon_bandwidth_meV": 1.4, "fastest_magnon_speed_km_per_s": 0.55, "slowest_magnon_speed_km_per_s": 0.32, "mean_spins_with_what_they_induce_μB": {"Co": 1.0}, "chief_couplings": [{"pair": "Co–Co", "distance_Å": 5.7, "neighbours": 4, "spins": "parallel", "J_meV": 0.05}, {"pair": "Co–Co", "distance_Å": 5.7, "neighbours": 2, "spins": "parallel", "J_meV": -0.02}, {"pair": "Co–Co", "distance_Å": 5.76, "neighbours": 4, "spins": "opposed", "J_meV": -0.03}, {"pair": "Co–Co", "distance_Å": 5.78, "neighbours": 2, "spins": "opposed", "J_meV": -0.01}, {"pair": "Co–Co", "distance_Å": 8.09, "neighbours": 2, "spins": "opposed", "J_meV": 0.01}, {"pair": "Co–Co", "distance_Å": 8.12, "neighbours": 2, "spins": "opposed", "J_meV": -0.1}]}, "ground_state": {"method": "r²SCAN+U", "program": "dft", "energy_above_hull_meV_per_atom": 18, "magnetic_order": "antiferromagnetic", "kind_of_order_is_decided_in_this_method": false}, "notes_on_the_results": {"notes": ["They are fitted to E = −Σ J e·e over pairs of unit vectors, so a positive J favours parallel spins. There are 6 couplings, out to 8.1 Å, which take in those of longer bonds. The fit has no separate term for one bond within that reach, at 8.12 Å, so its coupling is either missing or taken in by others. The fit misses the energies by 0.00 meV per spin, where those energies span 0.40 meV per spin.", "All of one atom's couplings add up to: Co +0.46 meV. In such a sum each counts as positive where it favours this order. In the model, parallel spins lie 0.32 meV per spin above this order, with the structure held.", "In the model this order is stable against every small turn, so no spiral, canting or other order lies lower.", "The remaining notes are on the crystal's structure and ground state.", "The magnetic order is undecided, since the lowest states are too close to rank with confidence."]}, "run_times": {"this_property": ["r²SCAN+U single point, 16 runs (spin-polarised): from 58 s (20 atoms, 36 k-points) to 2.9 min (40 atoms, 16 k-points) on 16 vCPUs (Intel Xeon), summing to 26 min.", "r²SCAN+U single point (20 atoms, 36 k-points, spin-polarised): 87 s on 4 vCPUs (Intel Xeon).", "UppASD, classical Heisenberg Monte Carlo temperature scan with the model's ground state and spin waves (4 spins and 32 couplings per cell, supercells of some thousands of spins): 14 s on 16 vCPUs (AMD EPYC).", "Together these used 7.0 vCPU-hours."]}}